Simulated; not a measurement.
{"material": "amorphous SiO₂/largely crystalline HfO₂ with an oxide layer of 75% Sc and 25% Ga", "family": "dipole layers between amorphous silica and largely crystalline hafnia", "design": {"dopant": "Ga", "codopant": "Sc", "share": 75}, "added_cations_1e14_per_cm2": {"Ga": 1.81, "Sc": 5.44}, "method": "Learned potentials made this structure. NEP89 quenched the two films, and PET-MAD relaxed them, and then, with every mass set to 25 u, melted the middle of the stack at 5000 K, held it at 3200 K for 4.5 ps, cooled it to 1400 K in 9 ps and then to 100 K, and relaxed it. r²SCAN at 500 eV (PAW, Γ point, dipole correction) then relaxed it for up to 12 steps, towards 0.12 eV/Å. Atoms tagged 0 stayed where the potentials put them, and those tagged 2 moved as one body. The undoped stacks' and crystalline oxides' values were calculated beforehand in the DFT code, with the same PAW files. A threshold shift is the vacuum step of a blank, which is the same stack with a layer of HfO₂, less this stack's.", "check_against_measurements": "This method missed its check: for six elements, differences between mean shifts were 0.32 V off, where 0.25 was allowed and predicting no change gives 0.44. That supports a large change's direction, and not its size. The other quantities are unchecked. No measured shift was compared for Ga. Measured with Sc alone, in other stacks: −0.05 V for a whole film of its oxide, with fixed charge taken out (Adachi et al., ECS Transactions 11(4), 157, 2007).", "limits": "There is no silicon channel, gate metal or fixed charge, and the layer was put at the interface by hand. The potentials have no explicit long-range electrostatics. PET-MAD's energies favour large dipoles more than r²SCAN's do, so it probably exaggerates differences between layers. The slab's free faces can set its gap. The melt's height is fixed by an assumed volume for each oxide, which the added thickness mostly repeats.", "note": "This is one small glass. Its step scatters from glass to glass by 0.6 to 1.2 V, depending on the layer, so only the mean of many is a prediction. A state's shares are as the DFT code divides it among the atoms, and another division would give other shares.", "zero_of_the_shifts": "The blank only adds HfO₂ to HfO₂, which should shift nothing, yet its vacuum step lies 0.26 ± 0.05 V from that of the stack with no layer, for an unknown cause. So the zero of these shifts is unsure by about that much, and those from the blank were mostly more negative than the measured ones. This layer's mean shift is negative from the blank and positive from the stack with no layer, so the calculation doesn't show which way it moves a threshold.", "threshold_shift_of_all_cells_V": {"mean": -0.206, "standard_error": 0.065, "cells": 125, "mean_from_the_stack_with_no_layer": 0.062}, "r2SCAN": {"vacuum_step_hafnia_less_silica_eV": -0.747, "slab_gap_eV": 4.074, "highest_filled_state_shares": {"Si": 0.0, "O": 0.95, "Hf": 0.05, "Sc": 0.0, "Ga": 0.0}, "lowest_empty_state_shares": {"Si": 0.02, "O": 0.26, "Hf": 0.09, "Sc": 0.62, "Ga": 0.01}, "threshold_shift_V": -1.094, "largest_force_left_eV_per_angstrom": 0.086, "dopants": {"Ga": {"effective_coordination_number": 4.04, "oxygen_bond_angstrom": 1.863, "share_of_its_oxygens_on_Si": 0.25, "share_of_its_oxygens_on_Hf": 0.5}, "Sc": {"effective_coordination_number": 4.48, "oxygen_bond_angstrom": 2.046, "share_of_its_oxygens_on_Si": 0.32, "share_of_its_oxygens_on_Hf": 0.72}}, "Si_O_Si_bridges": 42, "oxygens_on_one_Si": 12, "O_O_bonds": 0}, "structure_from_the_learned_potentials": {"cell_angstrom": [10.5, 10.5, 29.0], "elements": "Si O O O O Si Si O O O Si O Si O O Si Si O Si Si O O O O O O O Si O O Si O O O O O O O Si O Si Si O O Si O Si O O O O Si O O O O Si O O O Si O O Si O O Si O O Si Si Si O O O O Hf O O Hf Hf O O O O O Hf O O O O O Hf O O O Hf O O O O O O Hf O O Hf Hf Hf O O O O O Hf O O Hf Hf Hf O O Hf O O Hf O O O O Hf Hf O O Hf O Hf O Hf Hf O Hf Hf O O O Sc O O Sc O Ga O O Sc Ga Sc O Sc O O O Sc O", "tags": "11111010010010001101010101001101001111001001101010010010000111100101101111211121121112111212112221221111212212122111111222222121212211222212222211111111111111111111", "positions_angstrom": [[9.775, 4.482, 11.844], [5.398, 7.152, 11.687], [2.759, 8.443, 11.463], [9.088, 0.133, 13.646], [6.559, 5.118, 15.609], [1.683, 9.349, 6.084], [9.112, 6.824, 9.844], [3.358, 4.165, 8.679], [4.925, 0.256, 5.841], [7.993, 7.796, 10.61], [9.61, 0.079, 6.268], [5.833, 0.377, 8.308], [3.569, 1.791, 11.528], [0.012, 7.313, 8.96], [5.95, 8.423, 5.512], [5.747, 9.278, 8.578], [8.466, 2.295, 10.207], [2.843, 3.18, 12.131], [7.364, 8.308, 6.356], [6.268, 2.652, 12.317], [2.105, 6.207, 7.927], [0.756, 4.541, 12.66], [8.967, 1.576, 6.09], [0.142, 1.86, 12.772], [4.511, 8.769, 7.633], [5.716, 9.082, 10.155], [7.072, 8.589, 7.939], [4.584, 9.181, 6.038], [9.578, 3.436, 10.592], [0.314, 1.942, 15.366], [1.116, 0.447, 8.389], [5.59, 4.01, 12.841], [8.209, 4.13, 6.78], [3.106, 8.949, 5.361], [5.818, 0.147, 14.722], [3.104, 5.961, 12.392], [7.049, 2.724, 10.879], [6.775, 9.114, 12.637], [8.014, 2.541, 7.012], [8.266, 6.064, 8.68], [5.852, 9.205, 14.022], [0.682, 6.831, 7.555], [0.907, 7.991, 6.477], [0.37, 9.712, 11.947], [6.559, 8.252, 11.283], [1.533, 2.036, 8.374], [9.894, 0.494, 12.262], [8.243, 2.182, 8.584], [1.697, 4.96, 10.402], [2.145, 10.183, 7.396], [6.48, 2.259, 6.604], [1.861, 9.805, 11.294], [10.131, 0.107, 7.825], [10.202, 5.732, 6.899], [9.017, 0.901, 10.922], [7.892, 6.78, 6.187], [8.597, 5.654, 7.131], [3.987, 2.076, 7.414], [8.492, 9.428, 5.948], [9.604, 5.932, 11.113], [2.175, 4.696, 11.924], [3.698, 6.544, 9.909], [4.365, 8.671, 13.693], [5.31, 1.259, 7.045], [0.48, 10.253, 5.39], [3.602, 1.883, 9.951], [3.064, 2.584, 8.612], [1.507, 10.276, 9.8], [4.149, 6.263, 15.485], [2.675, 5.5, 9.247], [3.795, 7.134, 11.416], [0.01, 6.375, 16.157], [3.106, 9.32, 16.346], [1.458, 6.893, 15.462], [1.93, 9.228, 21.826], [10.35, 9.586, 16.666], [5.927, 6.867, 16.346], [9.366, 1.298, 17.647], [8.928, 9.228, 21.824], [3.62, 9.255, 18.304], [1.876, 6.129, 19.322], [3.68, 8.901, 23.638], [7.193, 6.318, 17.846], [0.176, 5.418, 20.021], [8.405, 3.057, 15.98], [1.926, 1.255, 21.624], [10.272, 3.066, 17.222], [1.868, 10.457, 18.21], [3.665, 5.469, 20.013], [5.429, 3.976, 21.824], [7.167, 0.174, 19.959], [8.93, 3.979, 21.828], [5.501, 6.11, 19.418], [6.585, 8.226, 15.129], [3.679, 1.208, 23.578], [0.178, 6.461, 23.589], [3.681, 10.34, 22.108], [4.919, 7.648, 18.159], [7.179, 6.459, 23.584], [1.93, 3.979, 21.823], [5.257, 4.655, 18.075], [2.08, 8.045, 19.006], [3.903, 10.322, 19.988], [5.47, 1.235, 19.461], [0.182, 3.65, 23.637], [7.213, 5.319, 20.074], [5.429, 7.755, 23.214], [0.178, 10.342, 22.109], [7.151, 4.042, 17.316], [7.178, 3.65, 23.639], [8.966, 4.424, 18.077], [0.178, 8.903, 23.637], [8.927, 1.256, 21.627], [4.877, 0.409, 17.639], [8.939, 2.395, 14.192], [2.988, 1.228, 15.086], [3.671, 2.405, 19.383], [8.809, 1.381, 19.483], [8.923, 6.231, 19.286], [8.928, 7.756, 23.215], [8.93, 6.507, 21.63], [3.68, 6.459, 23.586], [5.428, 2.504, 23.214], [5.427, 1.254, 21.628], [0.179, 1.209, 23.581], [1.491, 0.315, 16.224], [7.177, 8.901, 23.639], [0.037, 0.09, 19.958], [5.427, 6.502, 21.631], [2.486, 5.079, 17.667], [8.929, 2.504, 23.213], [1.928, 7.756, 23.218], [2.868, 3.999, 14.767], [6.978, 2.485, 18.788], [0.18, 5.094, 22.115], [5.43, 9.226, 21.822], [3.68, 5.093, 22.113], [7.18, 1.208, 23.585], [1.69, 1.534, 19.486], [7.18, 5.091, 22.112], [1.928, 6.507, 21.633], [1.929, 2.504, 23.21], [7.18, 10.342, 22.111], [3.679, 3.65, 23.638], [5.02, 1.597, 12.122], [0.282, 4.765, 16.007], [9.769, 9.07, 14.875], [5.085, 2.859, 16.173], [7.201, 2.008, 13.44], [1.785, 2.445, 14.028], [2.635, 0.562, 12.026], [2.441, 5.397, 15.844], [0.091, 6.749, 17.762], [9.03, 8.156, 19.267], [4.966, 4.359, 14.639], [4.753, 1.045, 15.827], [2.758, 8.313, 14.716], [1.774, 2.355, 17.471], [0.13, 8.949, 18.554], [1.202, 9.57, 14.527], [0.066, 2.674, 19.415], [8.865, 4.074, 13.094], [3.652, 3.408, 17.681], [9.396, 7.167, 15.335]]}, "structure_after_r2SCAN": {"cell_angstrom": [10.5, 10.5, 29.0], "elements": "Si O O O O Si Si O O O Si O Si O O Si Si O Si Si O O O O O O O Si O O Si O O O O O O O Si O Si Si O O Si O Si O O O O Si O O O O Si O O O Si O O Si O O Si O O Si Si Si O O O O Hf O O Hf Hf O O O O O Hf O O O O O Hf O O O Hf O O O O O O Hf O O Hf Hf Hf O O O O O Hf O O Hf Hf Hf O O Hf O O Hf O O O O Hf Hf O O Hf O Hf O Hf Hf O Hf Hf O O O Sc O O Sc O Ga O O Sc Ga Sc O Sc O O O Sc O", "tags": "11111010010010001101010101001101001111001001101010010010000111100101101111211121121112111212112221221111212212122111111222222121212211222212222211111111111111111111", "positions_angstrom": [[9.757, 4.477, 11.836], [5.395, 7.13, 11.662], [2.724, 8.432, 11.444], [9.059, 0.134, 13.62], [6.483, 5.1, 15.588], [1.683, 9.349, 6.084], [9.11, 6.825, 9.843], [3.358, 4.165, 8.679], [4.925, 0.256, 5.841], [7.99, 7.799, 10.605], [9.61, 0.079, 6.268], [5.833, 0.377, 8.308], [3.543, 1.779, 11.516], [0.012, 7.313, 8.96], [5.95, 8.423, 5.512], [5.747, 9.278, 8.578], [8.441, 2.295, 10.204], [2.819, 3.171, 12.097], [7.364, 8.308, 6.356], [6.232, 2.642, 12.296], [2.105, 6.207, 7.927], [0.738, 4.529, 12.643], [8.967, 1.576, 6.09], [0.114, 1.855, 12.725], [4.511, 8.769, 7.633], [5.711, 9.078, 10.153], [7.072, 8.589, 7.939], [4.584, 9.181, 6.038], [9.552, 3.438, 10.581], [0.271, 1.934, 15.332], [1.116, 0.447, 8.389], [5.545, 4.0, 12.804], [8.209, 4.13, 6.78], [3.106, 8.949, 5.361], [5.733, 0.134, 14.673], [3.083, 5.961, 12.391], [7.018, 2.721, 10.862], [6.75, 9.098, 12.632], [8.014, 2.541, 7.012], [8.266, 6.064, 8.68], [5.797, 9.186, 13.995], [0.682, 6.831, 7.555], [0.907, 7.991, 6.477], [0.33, 9.703, 11.915], [6.55, 8.238, 11.276], [1.533, 2.036, 8.374], [9.861, 0.491, 12.238], [8.243, 2.182, 8.584], [1.688, 4.961, 10.394], [2.145, 10.183, 7.396], [6.48, 2.259, 6.604], [1.831, 9.798, 11.288], [10.131, 0.107, 7.825], [10.202, 5.732, 6.899], [8.979, 0.895, 10.903], [7.892, 6.78, 6.187], [8.597, 5.654, 7.131], [3.987, 2.076, 7.414], [8.492, 9.428, 5.948], [9.596, 5.932, 11.112], [2.161, 4.691, 11.919], [3.691, 6.544, 9.914], [4.325, 8.623, 13.636], [5.31, 1.259, 7.045], [0.48, 10.253, 5.39], [3.597, 1.866, 9.94], [3.064, 2.584, 8.612], [1.496, 10.267, 9.791], [4.082, 6.251, 15.47], [2.675, 5.5, 9.247], [3.784, 7.137, 11.423], [-0.057, 6.345, 16.105], [3.047, 9.295, 16.281], [1.388, 6.87, 15.413], [1.854, 9.182, 21.772], [10.291, 9.559, 16.589], [5.863, 6.849, 16.316], [9.324, 1.269, 17.608], [8.852, 9.182, 21.771], [3.544, 9.217, 18.243], [1.81, 6.102, 19.284], [3.604, 8.856, 23.585], [7.126, 6.299, 17.818], [0.11, 5.384, 19.964], [8.351, 3.035, 15.959], [1.849, 1.209, 21.571], [10.216, 3.041, 17.204], [1.801, 10.425, 18.147], [3.592, 5.427, 19.963], [5.353, 3.93, 21.771], [7.093, 0.137, 19.913], [8.854, 3.934, 21.774], [5.425, 6.082, 19.373], [6.518, 8.219, 15.112], [3.602, 1.163, 23.525], [0.102, 6.415, 23.535], [3.604, 10.295, 22.054], [4.845, 7.62, 18.108], [7.103, 6.414, 23.53], [1.854, 3.934, 21.769], [5.195, 4.624, 18.039], [2.014, 8.009, 18.943], [3.836, 10.268, 19.933], [5.397, 1.188, 19.416], [0.105, 3.604, 23.584], [7.134, 5.273, 20.019], [5.352, 7.709, 23.161], [0.102, 10.297, 22.055], [7.09, 4.021, 17.291], [7.101, 3.604, 23.586], [8.901, 4.388, 18.057], [0.102, 8.857, 23.584], [8.85, 1.21, 21.574], [4.789, 0.392, 17.59], [8.893, 2.38, 14.177], [2.924, 1.215, 15.042], [3.608, 2.367, 19.354], [8.732, 1.35, 19.437], [8.852, 6.202, 19.251], [8.852, 7.71, 23.161], [8.854, 6.461, 21.577], [3.604, 6.414, 23.533], [5.352, 2.458, 23.16], [5.35, 1.209, 21.574], [0.102, 1.164, 23.527], [1.423, 0.284, 16.165], [7.101, 8.855, 23.585], [-0.026, 0.048, 19.904], [5.35, 6.457, 21.577], [2.42, 5.057, 17.625], [8.853, 2.458, 23.16], [1.852, 7.711, 23.164], [2.805, 4.006, 14.69], [6.901, 2.435, 18.726], [0.103, 5.049, 22.062], [5.354, 9.18, 21.768], [3.604, 5.047, 22.059], [7.103, 1.163, 23.531], [1.622, 1.49, 19.439], [7.103, 5.046, 22.059], [1.851, 6.461, 21.58], [1.853, 2.459, 23.156], [7.104, 10.297, 22.057], [3.602, 3.605, 23.584], [4.992, 1.579, 12.108], [0.227, 4.736, 15.964], [9.721, 9.021, 14.805], [4.998, 2.841, 16.124], [7.159, 2.002, 13.424], [1.732, 2.44, 13.995], [2.605, 0.553, 12.015], [2.368, 5.372, 15.803], [0.018, 6.719, 17.706], [8.984, 8.125, 19.226], [4.907, 4.341, 14.609], [4.677, 1.026, 15.789], [2.704, 8.276, 14.664], [1.72, 2.335, 17.447], [0.07, 8.916, 18.487], [1.156, 9.541, 14.465], [-0.0, 2.639, 19.386], [8.849, 4.06, 13.083], [3.59, 3.383, 17.662], [9.321, 7.129, 15.285]]}, "run_times": ["melt and quench of 2 cells with the learned potential PET-MAD, 64 runs (164 atoms): 4,152 to 5,146 s each on 4 vCPUs (AMD EPYC).", "r²SCAN relaxation, 127 runs (164 atoms): 97 to 1,127 s each on 16 vCPUs (AMD EPYC, Intel Xeon).", "HSE06 single point, 4 runs (164 atoms): 407 to 981 s each on 16 vCPUs (AMD EPYC, Intel Xeon)."]}